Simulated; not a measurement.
{"formula": "AgAuTe4", "space_group": "P2/c", "property": "the elastic constants, and the bulk, shear and Young's moduli", "method": {"name": "small strains, starting from the crystal as relaxed in RPBE", "program": "our DFT code", "run_in": "RPBE", "as_run": ["Our DFT code strained the relaxed crystal, in RPBE."], "by_quantity": ["bulk modulus: RPBE, Hill's mean"], "in_general": "The cell is strained slightly along each independent direction, its atoms are relaxed, and the elastic constants are read from the stresses, in the ground state's own method and magnetic order. The moduli are Hill's means for a dense polycrystal at 0 K. They say how a perfect crystal gives at first, and nothing of when it yields or breaks. Our DFT code, VASP or ABINIT gives the forces and stresses, and our own scripts fit the constants to them. Outside our DFT code they also relax the atoms, and they correct VASP's stress for its cutoff."}, "notes": ["Our DFT code strained the relaxed crystal, in RPBE."], "caution": "Some of these results are doubtful; see the notes after them.", "structure": {"cell": {"a": 9.192, "b": 4.858, "c": 10.348, "beta": 123.61}, "sites": [["Ag", "2e", 0, 0.023, 0.25], ["Au", "2b", 0.5, 0.5, 0], ["Te", "4g", 0.207, 0.4525, 0.2083], ["Te", "4g", 0.3042, 0.1264, 0.0408]], "relaxed_in": "RPBE", "starting_structure": "a measured one from the Crystallography Open Database"}, "values": {"bulk_modulus_in_GPa": 17, "shear_modulus_in_GPa": 12, "Young's_modulus_in_GPa": 29}, "notes_on_the_results": {"notes": ["Elastic constants in GPa (atoms relaxed under strains of about 2%, x along a and y in the plane of a and b): C₁₁ = 41.3, C₁₂ = 10.3, C₁₃ = 13.5, C₂₂ = 15.5, C₂₃ = 10.2, C₃₃ = 50.7, C₄₄ = 10.1, C₅₅ = 17.5, C₆₆ = 12.4, C₁₅ = −2.5, C₂₅ = −1.6, C₃₅ = 1.6, C₄₆ = −1.3.", "A polycrystal, by Hill's mean: bulk modulus 16.9 GPa, shear modulus 11.8 GPa, Young's modulus 28.6 GPa, Poisson's ratio 0.22. The crystal is so anisotropic that the mean is only a rough guide, since Reuss's and Voigt's bounds put the bulk modulus between 14.2 and 19.5 GPa.", "A strain moves atoms by up to 0.06 Å, so a constant may depend on the strain's size."]}, "run_times": {"this_calculation": ["Our DFT code, RPBE relaxation in a fixed cell for the elastic constants, 9 runs (12 atoms, 686 k-points): from 47 s (3 steps) to 7.2 min (7 steps) on 16 vCPUs, summing to 38 min.", "Our DFT code, RPBE single point for the elastic constants (12 atoms, 686 k-points): 19 s on 16 vCPUs (AMD EPYC).", "Together these used 10 vCPU-hours."]}}